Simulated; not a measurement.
{"material": "amorphous Mg₀.₉Al₀.₁O₁.₀₅ on monolayer MoS₂", "family": "amorphous insulators on monolayer channels", "design": {"channel": "MoS2", "host": "Mg", "guest": "Al", "share": 0.1, "nitrogen": 0}, "what": "one periodic stack of amorphous Mg₀.₉Al₀.₁O₁.₀₅ and monolayer MoS₂, with two interfaces", "formula": "Al8Mg67Mo12H8O83S24", "method": "A stack is periodic, with one perfect trigonal prismatic sheet of 12 formula units between the two faces of a film of the insulator. The film was melted and quenched alone by the learned potential PET-MAD, with every mass set to 25 u, and four hydrogens on each face, which extra anions balance (two H₂O in an oxide). Restraints kept it within 21 Å, the anions apart, and each hydrogen on an anion near its face. That potential, with D3's dispersion, laid the sheet on the film and set the stack's height. Then r²SCAN+rVV10 relaxed its atoms for up to about eight steps at Γ, and r²SCAN at one other k-point lined up the sheet and the film's middle by the potentials at their atoms. The insulator's edges are medians over 6 cells of the glass alone, which PET-MAD quenched and r²SCAN relaxed. They are from PBE0 with 1/ε∞ of exact exchange, in one snapshot of PET-MAD's zero-point and 300 K vibrations. The sheet is cut from the 2H crystal, as r²SCAN+rVV10 relaxes that. Its edges are the free sheet's in HSE06, each moved as spin–orbit coupling moves r²SCAN's. The code is our DFT code, but for the crystal, the spin–orbit shifts and the glass's ε∞, which are VASP's.", "check_against_measurements": {"summary": "This method failed its check, against 20 barriers for holes by photoemission on MoS₂ and WS₂ of one or more layers. A change of insulator was 1.31 eV off (root mean square), where 0.5 was allowed and predicting no change gives 1.28. The values were 1.0 eV off, and the worst, one each of TiO₂ and ZnO, 2.5 eV. Three changes of channel on silica were 0.95 eV off, against 0.57. Six conduction edges by internal photoemission were from 0.4 eV too low to 1.4 eV too high. These figures are from before hydrogen was tethered to the anions in the melt. The channel's gap, which the barrier for electrons subtracts, is unchecked, as are the density, the permittivity and the bonds.", "properties": {}}, "caveats": ["The barriers rest on the dipoles of the film's faces, which the potential and the assumed amount of hydrogen set, and the standard errors leave that out. The potential feels no long-range field, and nothing keeps a film unpolarised. So a stack's barriers are for the film's middle, between faces whose own can differ by 2 eV. An insulator that is grown on a sheet may meet it quite differently, and its screening of the sheet's gap isn't included.", "A stack has a gap if r²SCAN gives it over 0.3 eV at its one k-point. The others are averaged in, and the mean is unsound if they are the majority.", "By our own rule, a cell is partly crystallised if its cations' strongest Bragg peak is over half a perfect crystal's. Glassy ones have 0.15 to 0.4 of it, and some lie between.", "The hybrid's gaps of these glasses can miss those of real films by about 2 eV either way. Silica's is 9.9 eV against a measured 8.9 (Afanas'ev and Stesmans, 2000).", "The quick quench leaves defects in some films, such as molecules of water, or silicon with under four anions."], "this_stack": {"electron_barrier_ev": 3.002, "hole_barrier_ev": 0.634, "r2scan_gap_at_one_k_point_ev": 0.9}, "mean_of_all_stacks": {"electron_barrier_ev": 2.899, "hole_barrier_ev": 0.736, "percent_with_a_gap": 100.0}, "partly_crystallised": false, "strongest_bragg_peak_of_the_cations": 0.157, "closest_pair_across_without_hydrogen": {"atoms": "S–O", "angstrom": 2.97}, "hydrogens_on_no_anion": 0, "oxygens_with_two_or_more_hydrogens": 0, "quench_ps": 15.3, "structure_from_learned_potential": {"lattice_angstrom": [[11.0, 0.0, 0.0], [-5.5, 9.526, 0.0], [0.0, 0.0, 26.611]], "sites_fractional": [["Mo", 0.1561, 0.6861, 0.0518], ["S", 0.8236, 0.3523, 0.9938], ["S", 0.8244, 0.352, 0.111], ["Mo", 0.3252, 0.0188, 0.0524], ["S", 0.9895, 0.6841, 0.9935], ["S", 0.9911, 0.6865, 0.1107], ["Mo", 0.158, 0.1853, 0.0519], ["S", 0.8251, 0.8523, 0.9927], ["S", 0.8237, 0.8524, 0.1084], ["Mo", 0.322, 0.5167, 0.0514], ["S", 0.991, 0.1862, 0.9934], ["S", 0.9912, 0.1852, 0.1099], ["Mo", 0.4906, 0.854, 0.0507], ["S", 0.1554, 0.5182, 0.9933], ["S", 0.1556, 0.5193, 0.1098], ["Mo", 0.4898, 0.3506, 0.0524], ["S", 0.1586, 0.0176, 0.9943], ["S", 0.1574, 0.0183, 0.1105], ["Mo", 0.6574, 0.6855, 0.051], ["S", 0.3243, 0.351, 0.9932], ["S", 0.3244, 0.3523, 0.1105], ["Mo", 0.8238, 0.0194, 0.0511], ["S", 0.4894, 0.6845, 0.9926], ["S", 0.4893, 0.687, 0.1076], ["Mo", 0.6573, 0.1852, 0.0522], ["S", 0.3229, 0.8524, 0.9933], ["S", 0.3247, 0.8522, 0.1101], ["Mo", 0.8253, 0.519, 0.0527], ["S", 0.4911, 0.1855, 0.9939], ["S", 0.4911, 0.1856, 0.1109], ["Mo", 0.991, 0.8508, 0.0516], ["S", 0.6574, 0.5168, 0.9952], ["S", 0.6572, 0.52, 0.1104], ["Mo", 0.9892, 0.3513, 0.0518], ["S", 0.6579, 0.0204, 0.9926], ["S", 0.657, 0.0178, 0.1098], ["Mg", 0.7594, 0.9841, 0.8104], ["Mg", 0.7818, 0.0005, 0.5927], ["Mg", 0.3201, 0.8527, 0.4984], ["Mg", 0.3868, 0.373, 0.8137], ["Mg", 0.8297, 0.3445, 0.4944], ["O", 0.1682, 0.5828, 0.3385], ["O", 0.2329, 0.3684, 0.5265], ["Mg", 0.9948, 0.7902, 0.8093], ["Al", 0.4672, 0.1576, 0.4666], ["O", 0.8768, 0.9063, 0.6216], ["Mg", 0.5228, 0.6865, 0.7425], ["O", 0.3193, 0.8189, 0.573], ["Mg", 0.5139, 0.7441, 0.4512], ["Mg", 0.8354, 0.9194, 0.4862], ["Al", 0.0743, 0.8337, 0.3609], ["Mg", 0.3437, 0.1974, 0.6348], ["Mg", 0.8274, 0.5097, 0.6294], ["O", 0.6303, 0.0358, 0.8455], ["O", 0.6841, 0.5309, 0.5884], ["Mg", 0.1932, 0.0415, 0.2757], ["O", 0.8922, 0.7911, 0.5181], ["Mg", 0.2087, 0.5168, 0.7685], ["Mg", 0.0002, 0.8687, 0.5823], ["Mg", 0.334, 0.1846, 0.3642], ["O", 0.3779, 0.3761, 0.3825], ["Mg", 0.8937, 0.0383, 0.2418], ["Al", 0.5051, 0.4423, 0.4313], ["Mg", 0.8425, 0.5246, 0.2863], ["O", 0.2851, 0.7187, 0.7827], ["Mg", 0.2533, 0.1531, 0.5295], ["O", 0.5416, 0.5829, 0.4709], ["Mg", 0.8371, 0.3781, 0.7394], ["Mg", 0.0342, 0.217, 0.7449], ["O", 0.152, 0.522, 0.6152], ["Mg", 0.9324, 0.5973, 0.4464], ["O", 0.7952, 0.5022, 0.6995], ["O", 0.4443, 0.6059, 0.6038], ["Mg", 0.7208, 0.1404, 0.2885], ["O", 0.4451, 0.306, 0.4757], ["Mg", 0.8753, 0.6961, 0.7175], ["Mg", 0.2143, 0.6647, 0.4089], ["O", 0.8591, 0.192, 0.2198], ["O", 0.6536, 0.4888, 0.2722], ["Mg", 0.0492, 0.1001, 0.6356], ["O", 0.9761, 0.0448, 0.7094], ["O", 0.0545, 0.2899, 0.354], ["Mg", 0.4615, 0.1886, 0.7269], ["O", 0.0124, 0.3795, 0.7454], ["O", 0.5254, 0.5631, 0.794], ["Al", 0.3539, 0.5803, 0.2376], ["Mg", 0.5512, 0.9753, 0.7125], ["O", 0.6756, 0.5287, 0.879], ["O", 0.1793, 0.0361, 0.5959], ["O", 0.9473, 0.1467, 0.8123], ["O", 0.3683, 0.5116, 0.2972], ["O", 0.8646, 0.176, 0.4752], ["Mg", 0.3192, 0.0496, 0.8231], ["Mg", 0.5786, 0.5661, 0.6399], ["O", 0.1184, 0.1484, 0.891], ["O", 0.2349, 0.9017, 0.2478], ["O", 0.6543, 0.4953, 0.3914], ["O", 0.6852, 0.6951, 0.6995], ["Mg", 0.4715, 0.7634, 0.5594], ["Mg", 0.2537, 0.3167, 0.2652], ["Mg", 0.6368, 0.5099, 0.7436], ["Mg", 0.7846, 0.9057, 0.6847], ["O", 0.522, 0.9237, 0.326], ["O", 0.2378, 0.3148, 0.7629], ["O", 0.1263, 0.0034, 0.8082], ["O", 0.0867, 0.1331, 0.2622], ["O", 0.7731, 0.3277, 0.3184], ["O", 0.9547, 0.7743, 0.4125], ["O", 0.0645, 0.8074, 0.7369], ["Mg", 0.5582, 0.2824, 0.2648], ["Al", 0.321, 0.3843, 0.7055], ["O", 0.5709, 0.1225, 0.2448], ["O", 0.4641, 0.2475, 0.8033], ["Mg", 0.6745, 0.8881, 0.3523], ["O", 0.3473, 0.5573, 0.7078], ["Al", 0.0129, 0.0456, 0.8422], ["O", 0.8742, 0.4061, 0.4191], ["O", 0.2158, 0.4261, 0.214], ["O", 0.608, 0.8803, 0.7635], ["O", 0.9645, 0.1806, 0.5881], ["O", 0.6165, 0.1981, 0.5048], ["Mg", 0.025, 0.3866, 0.2082], ["O", 0.3353, 0.725, 0.2528], ["Mg", 0.3842, 0.7065, 0.3246], ["O", 0.6894, 0.0066, 0.6563], ["Mg", 0.2542, 0.4602, 0.3712], ["O", 0.3991, 0.6734, 0.3926], ["O", 0.6538, 0.1976, 0.724], ["O", 0.7221, 0.8615, 0.4234], ["Mg", 0.7527, 0.7089, 0.3953], ["Mg", 0.0107, 0.1064, 0.3334], ["Mg", 0.6615, 0.0468, 0.488], ["O", 0.8177, 0.0355, 0.3098], ["O", 0.1578, 0.4814, 0.8407], ["Mg", 0.6149, 0.1881, 0.8024], ["O", 0.2362, 0.8451, 0.3758], ["Mg", 0.2593, 0.4201, 0.5993], ["O", 0.9879, 0.7136, 0.3117], ["O", 0.5289, 0.6439, 0.2162], ["Mg", 0.6926, 0.6844, 0.2596], ["Mg", 0.1246, 0.6447, 0.5611], ["Mg", 0.9917, 0.4126, 0.3227], ["O", 0.7895, 0.3315, 0.6029], ["O", 0.8485, 0.8803, 0.8397], ["O", 0.4871, 0.9294, 0.453], ["Mg", 0.1397, 0.6855, 0.2805], ["O", 0.797, 0.5021, 0.4994], ["Al", 0.2003, 0.4949, 0.4965], ["Mg", 0.4524, 0.8764, 0.812], ["O", 0.6668, 0.9077, 0.5337], ["Mg", 0.1209, 0.0059, 0.7323], ["O", 0.661, 0.712, 0.3297], ["O", 0.4118, 0.3101, 0.575], ["O", 0.1325, 0.0184, 0.3486], ["Mg", 0.5908, 0.2945, 0.5693], ["O", 0.9917, 0.5001, 0.2539], ["Mg", 0.6976, 0.6769, 0.8347], ["Mg", 0.9748, 0.3381, 0.8236], ["O", 0.482, 0.3856, 0.6958], ["O", 0.8397, 0.8464, 0.2248], ["Mg", 0.4346, 0.9334, 0.2594], ["O", 0.8009, 0.3474, 0.8149], ["O", 0.3703, 0.843, 0.678], ["O", 0.9673, 0.669, 0.5883], ["O", 0.3255, 0.8939, 0.8654], ["Mg", 0.5307, 0.5014, 0.3296], ["Mg", 0.0265, 0.2084, 0.5177], ["Mg", 0.3175, 0.6589, 0.651], ["O", 0.368, 0.2259, 0.2898], ["O", 0.0321, 0.4446, 0.5252], ["Mg", 0.9747, 0.3018, 0.419], ["Mg", 0.9767, 0.3612, 0.5942], ["Mg", 0.6974, 0.3409, 0.384], ["Mg", 0.4546, 0.4564, 0.5277], ["Al", 0.8201, 0.6228, 0.5436], ["O", 0.8047, 0.6309, 0.7873], ["O", 0.493, 0.1655, 0.3984], ["O", 0.1238, 0.7198, 0.4767], ["O", 0.2177, 0.2862, 0.6547], ["Mg", 0.3375, 0.9549, 0.6253], ["O", 0.0541, 0.0562, 0.4942], ["Mg", 0.4379, 0.9602, 0.3857], ["O", 0.2995, 0.0243, 0.4882], ["O", 0.4986, 0.147, 0.6236], ["O", 0.1585, 0.461, 0.4343], ["O", 0.2869, 0.0654, 0.6939], ["O", 0.4257, 0.0077, 0.7709], ["Mg", 0.8287, 0.5194, 0.8444], ["Mg", 0.6765, 0.1797, 0.6486], ["Mg", 0.2583, 0.843, 0.7341], ["Mg", 0.178, 0.665, 0.8479], ["Mg", 0.0818, 0.8911, 0.4726], ["O", 0.3448, 0.6648, 0.5028], ["O", 0.0125, 0.6718, 0.8569], ["H", 0.8635, 0.8308, 0.1917], ["H", 0.5523, 0.6835, 0.183], ["H", 0.7803, 0.174, 0.1987], ["H", 0.2171, 0.8859, 0.2122], ["H", 0.33, 0.9016, 0.9015], ["H", 0.6391, 0.0542, 0.881], ["H", 0.6636, 0.5207, 0.9148], ["H", 0.1345, 0.1111, 0.9212]]}, "structure_after_r2scan": {"lattice_angstrom": [[11.0, 0.0, 0.0], [-5.5, 9.526, 0.0], [0.0, 0.0, 26.611]], "sites_fractional": [["Mo", 0.1904, 0.7655, 0.0539], ["S", 0.8574, 0.433, 0.9951], ["S", 0.8577, 0.4312, 0.1128], ["Mo", 0.359, 0.0992, 0.0552], ["S", 0.0236, 0.7656, 0.9954], ["S", 0.0245, 0.7656, 0.1134], ["Mo", 0.1915, 0.2666, 0.054], ["S", 0.8588, 0.932, 0.9948], ["S", 0.8577, 0.9355, 0.1121], ["Mo", 0.3573, 0.5982, 0.0534], ["S", 0.026, 0.2669, 0.9944], ["S", 0.0232, 0.2649, 0.1118], ["Mo", 0.5242, 0.933, 0.0529], ["S", 0.1907, 0.5993, 0.9947], ["S", 0.191, 0.5987, 0.1123], ["Mo", 0.524, 0.4321, 0.0542], ["S", 0.1934, 0.0985, 0.9974], ["S", 0.1911, 0.0996, 0.1135], ["Mo", 0.6919, 0.767, 0.0539], ["S", 0.3578, 0.4316, 0.9949], ["S", 0.3576, 0.4322, 0.1125], ["Mo", 0.8578, 0.0999, 0.0526], ["S", 0.5247, 0.7653, 0.9946], ["S", 0.5242, 0.7678, 0.1112], ["Mo", 0.6909, 0.2657, 0.0538], ["S", 0.3564, 0.9331, 0.9954], ["S", 0.3586, 0.9312, 0.113], ["Mo", 0.8583, 0.5992, 0.0545], ["S", 0.5235, 0.2652, 0.9956], ["S", 0.5258, 0.2666, 0.1135], ["Mo", 0.024, 0.932, 0.0545], ["S", 0.6916, 0.5996, 0.9965], ["S", 0.6911, 0.5997, 0.113], ["Mo", 0.0244, 0.4323, 0.0535], ["S", 0.6906, 0.1001, 0.994], ["S", 0.6904, 0.0981, 0.1115], ["Mg", 0.7543, 0.963, 0.8077], ["Mg", 0.7795, 0.9833, 0.5914], ["Mg", 0.3043, 0.8352, 0.4965], ["Mg", 0.3899, 0.3532, 0.8114], ["Mg", 0.8221, 0.331, 0.5155], ["O", 0.1699, 0.5529, 0.339], ["O", 0.2276, 0.3524, 0.5258], ["Mg", 0.99, 0.7752, 0.8114], ["Al", 0.4555, 0.1202, 0.4667], ["O", 0.8778, 0.8929, 0.62], ["Mg", 0.5285, 0.6665, 0.7409], ["O", 0.314, 0.8139, 0.5709], ["Mg", 0.508, 0.7209, 0.4523], ["Mg", 0.8259, 0.8986, 0.4851], ["Al", 0.0531, 0.8126, 0.3569], ["Mg", 0.3378, 0.1906, 0.6338], ["Mg", 0.836, 0.5, 0.6282], ["O", 0.6265, 0.0152, 0.8433], ["O", 0.6978, 0.5188, 0.586], ["Mg", 0.1803, 0.0172, 0.2742], ["O", 0.8945, 0.7787, 0.5165], ["Mg", 0.2056, 0.5042, 0.7708], ["Mg", 0.0049, 0.861, 0.5807], ["Mg", 0.3185, 0.1518, 0.3622], ["O", 0.3536, 0.3415, 0.3809], ["Mg", 0.8769, 0.0114, 0.2395], ["Al", 0.4852, 0.3997, 0.4278], ["Mg", 0.8261, 0.5046, 0.2835], ["O", 0.273, 0.7034, 0.7833], ["Mg", 0.2313, 0.1341, 0.5199], ["O", 0.5284, 0.5536, 0.4615], ["Mg", 0.8368, 0.3616, 0.7397], ["Mg", 0.0315, 0.2005, 0.7452], ["O", 0.1591, 0.5106, 0.6198], ["Mg", 0.9283, 0.577, 0.4396], ["O", 0.8001, 0.4866, 0.6981], ["O", 0.4497, 0.6127, 0.609], ["Mg", 0.6942, 0.1011, 0.291], ["O", 0.4281, 0.2769, 0.4785], ["Mg", 0.8759, 0.6802, 0.718], ["Mg", 0.2033, 0.6489, 0.4046], ["O", 0.8409, 0.1628, 0.2167], ["O", 0.6368, 0.4683, 0.2686], ["Mg", 0.0464, 0.0888, 0.635], ["O", 0.9709, 0.0276, 0.7096], ["O", 0.0223, 0.259, 0.3562], ["Mg", 0.4573, 0.1697, 0.7242], ["O", 0.012, 0.3639, 0.7471], ["O", 0.5254, 0.5435, 0.7934], ["Al", 0.3332, 0.5554, 0.2376], ["Mg", 0.5506, 0.9596, 0.711], ["O", 0.6735, 0.51, 0.8813], ["O", 0.1786, 0.0427, 0.5904], ["O", 0.9405, 0.1275, 0.8123], ["O", 0.3477, 0.4742, 0.2943], ["O", 0.8544, 0.1843, 0.4793], ["Mg", 0.3189, 0.0295, 0.8223], ["Mg", 0.5725, 0.5404, 0.6332], ["O", 0.0653, 0.1077, 0.9005], ["O", 0.2225, 0.8787, 0.2461], ["O", 0.6328, 0.4629, 0.3868], ["O", 0.6857, 0.6743, 0.698], ["Mg", 0.4674, 0.7599, 0.5621], ["Mg", 0.2477, 0.2888, 0.2576], ["Mg", 0.638, 0.4909, 0.7413], ["Mg", 0.7823, 0.8862, 0.6827], ["O", 0.5262, 0.9277, 0.3227], ["O", 0.2331, 0.2886, 0.7643], ["O", 0.1265, 0.9926, 0.8128], ["O", 0.0738, 0.1104, 0.2583], ["O", 0.732, 0.293, 0.3113], ["O", 0.934, 0.7511, 0.4086], ["O", 0.0626, 0.7981, 0.7397], ["Mg", 0.5581, 0.2561, 0.265], ["Al", 0.3165, 0.3661, 0.7077], ["O", 0.5657, 0.0957, 0.2358], ["O", 0.463, 0.2264, 0.8045], ["Mg", 0.6594, 0.8694, 0.3542], ["O", 0.3444, 0.5387, 0.7127], ["Al", 0.0023, 0.0254, 0.8432], ["O", 0.8848, 0.4112, 0.3982], ["O", 0.1996, 0.4039, 0.21], ["O", 0.6019, 0.8591, 0.7614], ["O", 0.9582, 0.164, 0.5874], ["O", 0.6059, 0.192, 0.5107], ["Mg", 0.0055, 0.3531, 0.2172], ["O", 0.3288, 0.7049, 0.2559], ["Mg", 0.3923, 0.6781, 0.3257], ["O", 0.6856, 0.9914, 0.6541], ["Mg", 0.2189, 0.4097, 0.3672], ["O", 0.4084, 0.7297, 0.395], ["O", 0.6528, 0.1826, 0.7221], ["O", 0.7089, 0.8388, 0.424], ["Mg", 0.722, 0.6739, 0.3971], ["Mg", 0.9943, 0.0846, 0.3315], ["Mg", 0.6556, 0.0449, 0.4919], ["O", 0.8026, 0.0016, 0.3075], ["O", 0.1522, 0.4671, 0.8435], ["Mg", 0.6129, 0.1696, 0.8008], ["O", 0.2189, 0.8234, 0.3626], ["Mg", 0.2764, 0.414, 0.6001], ["O", 0.968, 0.6933, 0.3077], ["O", 0.5058, 0.62, 0.2129], ["Mg", 0.6644, 0.6593, 0.2599], ["Mg", 0.1327, 0.6308, 0.5692], ["Mg", 0.9683, 0.3971, 0.3303], ["O", 0.7987, 0.3218, 0.5988], ["O", 0.8419, 0.8579, 0.837], ["O", 0.4778, 0.9578, 0.4575], ["Mg", 0.1357, 0.6685, 0.2873], ["O", 0.8058, 0.4908, 0.4956], ["Al", 0.1986, 0.4841, 0.4965], ["Mg", 0.4476, 0.8562, 0.8097], ["O", 0.6619, 0.8957, 0.5316], ["Mg", 0.1206, 0.9966, 0.7339], ["O", 0.6106, 0.6785, 0.3301], ["O", 0.426, 0.348, 0.5852], ["O", 0.114, 0.9973, 0.3462], ["Mg", 0.5787, 0.2936, 0.5699], ["O", 0.9814, 0.4779, 0.2595], ["Mg", 0.6941, 0.6545, 0.834], ["Mg", 0.9716, 0.3193, 0.825], ["O", 0.4753, 0.363, 0.6983], ["O", 0.8104, 0.8159, 0.2217], ["Mg", 0.422, 0.9133, 0.2586], ["O", 0.798, 0.3282, 0.8154], ["O", 0.3684, 0.8309, 0.677], ["O", 0.9761, 0.6613, 0.587], ["O", 0.3247, 0.8751, 0.8655], ["Mg", 0.5081, 0.4611, 0.3264], ["Mg", 0.016, 0.1963, 0.5171], ["Mg", 0.323, 0.6438, 0.6567], ["O", 0.3598, 0.1997, 0.2871], ["O", 0.0392, 0.4414, 0.5292], ["Mg", 0.9631, 0.2969, 0.422], ["Mg", 0.9887, 0.3484, 0.5992], ["Mg", 0.6824, 0.3153, 0.3801], ["Mg", 0.441, 0.4369, 0.5209], ["Al", 0.8317, 0.611, 0.541], ["O", 0.8029, 0.6086, 0.7873], ["O", 0.4805, 0.1516, 0.3978], ["O", 0.1228, 0.7047, 0.4645], ["O", 0.2111, 0.2746, 0.6564], ["Mg", 0.3382, 0.9474, 0.6256], ["O", 0.0355, 0.0439, 0.4884], ["Mg", 0.4229, 0.925, 0.3846], ["O", 0.2736, 0.0008, 0.4852], ["O", 0.4961, 0.1444, 0.6228], ["O", 0.1595, 0.4475, 0.4339], ["O", 0.2798, 0.0466, 0.6909], ["O", 0.4235, 0.9904, 0.769], ["Mg", 0.8264, 0.5006, 0.8452], ["Mg", 0.6752, 0.1686, 0.6455], ["Mg", 0.2535, 0.8277, 0.733], ["Mg", 0.1727, 0.6515, 0.8495], ["Mg", 0.0673, 0.87, 0.4672], ["O", 0.349, 0.6515, 0.5043], ["O", 0.0069, 0.6575, 0.8605], ["H", 0.8723, 0.7964, 0.2025], ["H", 0.5374, 0.6939, 0.1883], ["H", 0.7466, 0.1473, 0.209], ["H", 0.2007, 0.8546, 0.2112], ["H", 0.3404, 0.8937, 0.901], ["H", 0.6415, 0.0397, 0.8783], ["H", 0.6751, 0.5173, 0.9171], ["H", 0.1317, 0.0912, 0.918]]}, "definitions": "The barrier for holes is the channel's valence edge less the insulator's, and that for electrons is the insulator's conduction edge less the channel's. By our own rule, the glass's valence edge passes over one filled level for every 20 anions, which in oxides usually puts it 0.2 to 0.7 eV under the highest, and with nitrogen can put it further. Its conduction edge passes over up to as many empty levels that are spread over fewer than ten atoms.", "run_times": ["r²SCAN and HSE06 on the channel in our DFT code, 2 runs (3 to 12 atoms): 8 to 30 s each on 16 vCPUs (AMD EPYC, Intel Xeon).", "melt, quench and vibrations of the glass with PET-MAD, 6 runs (131 atoms): 1,140 to 2,102 s each on 4 vCPUs (AMD EPYC, Intel Xeon).", "r²SCAN relaxation of the glass in our DFT code, 6 runs (131 atoms): 103 to 447 s each on 16 vCPUs (AMD EPYC, Intel Xeon).", "levels of the glass in our DFT code, once with HSE06 and twice with dielectric-dependent PBE0, 6 runs (131 atoms): 285 to 595 s each on 16 vCPUs (AMD EPYC).", "melt and quench of the film with PET-MAD, 16 runs (166 atoms): 1,147 to 3,192 s each on 4 vCPUs (AMD EPYC, Intel Xeon).", "relaxation of the sheet on the film with PET-MAD and D3, 16 runs (202 atoms): 374 to 704 s each on 4 vCPUs (AMD EPYC, Intel Xeon).", "r²SCAN+rVV10 relaxation of the stack in our DFT code, 16 runs (202 atoms): 73 to 170 s each on 16 vCPUs (AMD EPYC, Intel Xeon)."]}